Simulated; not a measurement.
{"what": "Modifying a surface, as before an etch: added HF, on Si(111), with one H on each top Si atom", "coverage": "4 HF molecules in the cell, which is 3.5 per nm², or 4/9 for each (1×1) cell of the unreconstructed face", "series": "The coverage changes, through 1, 2, 3, 4 and 6 in the cell.", "method": "Plane-wave PAW DFT in our DFT code, with a smooth cutoff centred on 570 eV, a Γ-centred 3×3 mesh, a dipole correction, and Gaussian smearing of 0.02 eV, extrapolated to zero. Slabs and gases were relaxed in r²SCAN+rVV10. RPBE, rev-vdW-DF2 and HSE06 are single points on the r²SCAN+rVV10 structures and lattice, and of those only rev-vdW-DF2 has dispersion. The cell keeps the untreated lattice, so a modified layer can be strained. Energies have no zero-point, thermal or spin–orbit terms, and none is a barrier. Each slab's energy had a search for lower electronic states, spin-polarised ones included (a lighter one in HSE06). Each gas is the lowest of a few shapes, in each functional's own lowest spin, which needn't be the measured ground state.", "starting_surface": "H₁₈Si₅₄, over 115.2 Å². The slab was cut from the bulk crystal, with 3 bilayers and an H-capped back. The lowest bilayer and its H are held.", "search": "Basin hopping with short anneals, on the learned potentials PET-MAD-XS and PET-MAD-S (1.6), which have no spin, tried 6,977 structures, with the added atoms on the surface, in its bonds and beneath it. From the lowest, 400 more were tried on another learned potential. The lowest structures on like materials, at a neighbouring coverage (after a further search) and with other added elements were also tried here, first on a learned potential. The surface's own atoms could move, but none was added or lost. A structure didn't count if a molecule had come off (but for a hydride that hydrogen bonds hold), if two like added atoms had bonded, if one lay among the held atoms, or if it stood over 6 Å above the starting top. DFT calculated 20 of them and relaxed 15, with PET-MAD-S choosing the optimiser's steps. The lowest in this cell needn't be the real surface's form, nor one that it can reach.", "known_errors": "This kind's check against measurements passed for structures, and missed for energies and levels. In r²SCAN+rVV10, 25 bond lengths of adatoms on metals, Si and Ge were off by a mean 1.3% (0.03 Å), and the commonest site was right in all 30 layers, though for I on Ni(100) the lowest structure was a rebuilt one, and not the measured overlayer. It overbound H, O, Cl and I on metals by a mean 12% of the bond to the free atom (0.41 eV in 14 cases, against a mark of 8%), and by 28% in the four with a halogen. On those 14, rev-vdW-DF2 erred by 12% and RPBE by 5%. They take the lowest calculated coverage, which can be below the measured one. In r²SCAN+rVV10, eight changes of a work function, ionisation energy or electron affinity were off by a mean 38% (0.51 eV, against a mark of 25%), and 11 of 12 measured signs were right. The largest error was 87% (2.6 eV), for O on diamond, where the search found a rebuilt layer that the real surface needn't have. No binding energy was checked on a semiconductor. Against nine measured enthalpies of reactions among main-group gases, the bare electronic energies were off by a mean 2% (0.16 eV) in r²SCAN+rVV10, 8% in RPBE, 5% in rev-vdW-DF2 and 2% in HSE06. Against four of tungsten's fluorides, which also lack spin–orbit coupling, r²SCAN+rVV10 overbound by a mean 7% (0.9 eV). Removal energies haven't been checked against measurements, and aren't etch rates. They can jump by several eV between coverages, with how well the hole heals. Of about 1,600 whose remaining atoms another calculation also reached, a fifth were over 10% lower with the rest in its lowest known form. RPBE's removal energies can be far below the others'. In one test each on Si, TiN and HfO₂, relaxing the slabs in RPBE at its own volume raised them by 1, 5 and 19% (up to 0.65 eV), which closed under a fifth of that difference. A second search, twice as hard and from another seed, ended over 0.05 eV a cell above or below the first in 3 of 78 plain overlayers, and in 33 of 76 rebuilt layers. Those 33 differed by a median 3% of the mean reaction energy (0.04 eV), and four by over 10%. On the same structures and one k-point, VASP differed from our DFT code by a mean 0.7% in both 173 reaction energies (0.01 eV) and 100 removal energies (0.03 eV). Lower structures can still have been missed. A rebuilt layer's shift of levels depends on the structure that its search ended in, which all the methods share. In 76 such layers a second search moved it by a mean 22% (0.24 eV) in r²SCAN+rVV10, and by up to 2 eV, with a change of sign. It moved 78 plain overlayers' shifts by a mean 4%, and seven of those by 0.05 to 0.5 eV.", "lowest_structure_in_r²SCAN+rVV10": "Back bonds broken in the cell: 5. Added atoms that lie beneath a neighbour: 0. Atoms other than H, N, O, S and halogens that lie over 1.2 Å from the starting places that they best match: 2 Si (up to 4.5 Å; 2 lifted by over 1.5 Å, and at most 3.3). Still whole: 0 of the 4 HF. New bonds among the surface's own atoms: 1 Si–Si.", "reaction_energies_eV (negative is downhill)": [{"reaction": "HF(g) → HF(surface, split or whole)", "mean_from_the_starting_surface": {"r²SCAN+rVV10": -1.12, "RPBE": -0.79, "rev-vdW-DF2": -1.02, "HSE06": -0.93}, "methods_on_its_sign": "they agree", "mean_from_3_to_4_in_the_cell": {"r²SCAN+rVV10": -1.06, "RPBE": -0.87, "rev-vdW-DF2": -0.98, "HSE06": -0.92}}], "taking_off_an_atom": {"about": "The energy to take one atom of the surface into the gas, alone or with ligands from within 5 Å. PET-MAD-S ranked up to 12 unlike atoms that have enough within that reach, mostly with only their own and the nearest others, and DFT relaxed what the easiest of those left behind. That had no further search, so each value is an upper bound on its reaction's energy in this cell. A lone atom was taken from a modified site. Bonds and moves are net changes, since a like atom can drop into the hole. Only these products were tried.", "from_this_surface": [{"leaves_as": "SiF₃(g)", "its_unpaired_electrons_in_r²SCAN+rVV10": 1, "energy_eV": {"r²SCAN+rVV10": 3.28, "RPBE": 2.74, "rev-vdW-DF2": 3.25, "HSE06": 3.11}, "methods_on_the_sign": "they agree", "bonds_cut": {"Si–Si": 1}, "its_ligands": "It had 3 of its 3 ligands already.", "atoms_tried": 4, "largest_move_of_the_rest_Å": 0.08}, {"leaves_as": "SiF₂(g)", "its_unpaired_electrons_in_r²SCAN+rVV10": 0, "energy_eV": {"r²SCAN+rVV10": 2.41, "RPBE": 1.63, "rev-vdW-DF2": 2.0, "HSE06": 2.07}, "methods_on_the_sign": "they agree", "bonds_cut": {"Si–Si": 1, "Si–F": 1}, "net_bonds_gained_by_the_rest": {"Si–F": 1}, "its_ligands": "It had 2 of its 2 ligands already.", "atoms_tried": 12, "largest_move_of_the_rest_Å": 1.91}], "from_the_starting_surface": [{"leaves_as": "SiH(g)", "its_unpaired_electrons_in_r²SCAN+rVV10": 1, "energy_eV": {"r²SCAN+rVV10": 6.97, "RPBE": 5.94, "rev-vdW-DF2": 6.39, "HSE06": 6.96}, "methods_on_the_sign": "they agree", "bonds_cut": {"Si–Si": 3}, "its_ligands": "It had 1 of its 1 ligand already.", "atoms_tried": 2, "largest_move_of_the_rest_Å": 0.11, "doubts": ["Some of these results are doubtful; see the notes after them."], "notes_on_the_results": {"doubts": ["It has little or no gap in r²SCAN+rVV10, and the mesh was chosen for a slab with one."]}}]}, "the_modified_layer": {"about": "All in r²SCAN+rVV10, as means over each group. For the surface's own atoms, two numbers are the values before and after the modification. Bonds are judged by distance. A back bond joins two of the starting surface's atoms, other than H and terminal groups, and counts as broken once it's 25% longer or another atom has gone into it. ICOHP (more negative for a stronger covalent bond, and not a bond energy) and the bond order ICOBI come from our DFT code's own, still provisional projection, and compare only between bonds of the same elements. Bader's charges are left out where their basins are in doubt. Löwdin's depend on the projection, and show only trends.", "added_atoms": [{"atoms": "4 F, bonded to 1 Si", "height_over_those_Å": 0.52, "Bader_charge_e": -0.87, "Löwdin_charge_e": -0.48, "F–Si": {"length_Å": 1.587, "ICOHP_eV": -8.49, "ICOBI": 0.68}}, {"atoms": "4 H, bonded to 1 Si", "height_over_those_Å": 0.72, "Bader_charge_e": -0.67, "Löwdin_charge_e": -0.08, "H–Si": {"length_Å": 1.485, "ICOHP_eV": -6.17, "ICOBI": 0.93}}], "lowest_and_highest_added_atom_over_the_starting_top_Å": [-3.17, 1.71], "mean_distance_to_the_nearest_like_added_atom_Å": {"F": 3.03, "H": 2.4}, "the_surface's_atoms": [{"atoms": "1 lifted Si, bonded to 3 F of the added atoms", "rise_Å": 2.26, "Bader_charge_e": [0.67, 2.1], "change_of_Löwdin_charge_e": 1.56, "back_bonds_an_atom": {"before": 3.0, "kept": 0.0, "broken": 3.0, "new": {"Si": 1.0}}}, {"atoms": "1 lifted Si, bonded to 1 F and 2 H of the added atoms", "rise_Å": 3.32, "Bader_charge_e": [-0.01, 2.22], "change_of_Löwdin_charge_e": 0.92, "back_bonds_an_atom": {"before": 4.0, "kept": 1.0, "broken": 3.0}, "kept_back_bonds": {"to": "Si", "length_Å": [2.346, 2.347], "ICOHP_eV": [-5.55, -5.62], "ICOBI": [0.938, 0.931]}}, {"atoms": "2 Si, bonded to 1 H of the added atoms", "rise_Å": 0.12, "Bader_charge_e": [0.34, 1.04], "change_of_Löwdin_charge_e": 0.12, "back_bonds_an_atom": {"before": 3.5, "kept": 2.5, "broken": 1.0}, "kept_back_bonds": {"to": "Si", "length_Å": [2.351, 2.344], "ICOHP_eV": [-5.54, -5.58], "ICOBI": [0.93, 0.943]}}], "broken_back_bonds_in_the_cell": 5}, "levels_eV": {"about": "The edges are the highest filled and lowest empty levels on the mesh, from the vacuum over the top face. The whole slab's are often states of its untreated back. They are a thin slab's, which may be surface states, and aren't the bulk's ionisation energy or electron affinity.", "edges": {"r²SCAN+rVV10": {"before": {"whole_slab": [-4.92, -3.63]}, "after": {"whole_slab": [-5.46, -4.05]}}, "HSE06": {"before": {"whole_slab": [-5.15, -3.44]}, "after": {"whole_slab": [-5.74, -3.9]}}}, "rise_of_the_vacuum_level_over_the_held_atoms'_potential": {"r²SCAN+rVV10": 0.48, "RPBE": 0.47, "rev-vdW-DF2": 0.47, "HSE06": 0.53}}, "other_structures": {"others_that_r²SCAN+rVV10_relaxed_to_within_0.01_to_0.2_eV_a_cell": 5}, "structure": {"about": "Relaxed in r²SCAN+rVV10, in Cartesian Å, and without its 27 deepest atoms.", "cell": [[11.531, 0.0, 0.0], [-5.766, 9.986, 0.0], [0.0, 0.0, 30.0]], "added": ["H 3.00 1.06 13.73", "H 0.58 1.27 13.67", "F 8.99 3.80 13.42", "F 1.99 3.32 13.41", "F 6.46 3.67 13.38", "F 7.62 5.93 13.32", "H -2.98 8.28 10.99", "H -3.86 8.82 8.86"], "others": ["Si 1.86 1.75 13.08", "Si 7.70 4.45 12.78", "H -1.16 7.28 12.18", "H 5.78 1.11 12.05", "H 9.57 1.16 12.03", "H 3.91 4.49 12.03", "H 1.93 7.80 12.03", "H -0.03 4.47 12.00", "Si -1.68 7.60 10.82", "Si 1.88 1.35 10.77", "H -3.95 9.86 10.69", "Si 5.75 1.11 10.55", "Si 9.59 1.17 10.54", "Si 3.88 4.47 10.54", "Si 1.95 7.80 10.54", "Si 0.01 4.46 10.51", "Si 7.73 4.39 10.47", "H 5.09 8.39 10.29", "H 5.99 6.87 10.28", "Si 3.83 2.24 9.80", "Si 0.00 8.87 9.79", "Si 1.95 5.57 9.78", "Si -0.01 2.26 9.77", "Si 3.82 8.97 9.76", "Si 7.67 2.19 9.75", "Si -1.90 5.54 9.74", "Si 5.83 5.50 9.74", "Si 3.83 2.22 7.44", "Si -0.01 8.87 7.43", "Si 1.93 5.56 7.42", "Si 0.01 2.22 7.42", "Si 3.84 8.89 7.42", "Si 7.68 2.22 7.40", "Si -1.91 5.56 7.40", "Si 5.77 5.55 7.40", "Si -3.85 8.86 7.37", "Si 3.84 0.00 6.63", "Si 1.92 3.34 6.63", "Si -1.92 3.33 6.63", "Si 3.85 6.67 6.63", "Si 5.75 3.32 6.63", "Si 1.91 9.98 6.63", "Si 0.01 6.66 6.63", "Si 11.53 0.01 6.62", "Si 7.69 6.65 6.61"]}, "run_times": ["r²SCAN+rVV10 relaxation of the starting surface in our DFT code, with other functionals' single points (72 atoms): 305 s on 16 vCPUs (AMD EPYC).", "r²SCAN+rVV10 relaxations of a gas in our DFT code, with other functionals' single points, 4 runs (2 to 4 atoms): 303 to 1,851 s each on 8 vCPUs (AMD EPYC).", "relaxations with the treatment undone, on the learned potential PET-MAD-S (1.6): 20 s on 16 vCPUs (AMD EPYC).", "r²SCAN+rVV10 relaxations of the surfaces that products leave behind, in our DFT code, with other functionals' single points, 2 runs (70 to 76 atoms): 1,516 to 1,555 s each on 16 vCPUs (AMD EPYC).", "HSE06 single points in our DFT code, from r²SCAN+rVV10's states, 2 runs (70 to 80 atoms): 48 to 55 s each on one H200.", "a look for atoms to remove, on the learned potential PET-MAD-S (1.6), 2 runs: 21 to 79 s each on 16 vCPUs (AMD EPYC 9755, Intel Xeon).", "basin hopping on the learned potentials PET-MAD-XS and PET-MAD-S (1.6), 5 runs (80 atoms): 1,183 to 2,921 s each on 16 vCPUs (AMD EPYC).", "random changes to structures, with no calculation, 2 runs: 5 to 6 s each on 4 vCPUs (Intel Xeon).", "relaxations with a learned potential, and not DFT, 7 runs (80 atoms): 1 to 24 s each on one shared H100.", "r²SCAN+rVV10 relaxations of a coverage's candidates in our DFT code, with other functionals' single points (80 atoms): 2,070 s on 16 vCPUs (AMD EPYC)."]}